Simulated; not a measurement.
{"fragment": "HBr", "formula": "HBr", "face": "Mo₃Si(110)", "about": "Part of a network of reactions for the thermal atomic layer deposition of Mo3Si on itself. The slab was cut from the crystal at rev-vdW-DF2's lattice (a = 4.891 Å), and is 6.7 Å thick, with its lowest 44% of atoms held and Si outermost. In rev-vdW-DF2 it had the lowest surface energy of 15 endings of 5 low-index faces that aren't polar, each in its smallest cell, at chemical potentials midway between those of the film's equilibria with its two neighbouring solids. In rev-vdW-DF2's tests of this slab with Cl, CO and an adatom, a finer k-mesh than the energies' moved an energy of adsorption by up to 0.008 eV (0.5%), a wider cell (where the site was the same) by 0.005 eV (0.3%), and more held layers by 0.05 eV (3.1%), where the percentages are of those energies' mean size.", "method": "Plane-wave PAW DFT. rev-vdW-DF2 made the structures and vibrations, from starts that learned potentials proposed, and r²SCAN+rVV10, optB88-vdW and RPBE are single points on those structures. optB88-vdW is close kin to rev-vdW-DF2, so their agreement shows little, and RPBE has no dispersion, so it binds large fragments too weakly. A star marks what is adsorbed. Each fragment is alone in its cell on a clean face, where a film that grows is crowded and rough. Energies are electronic, with no zero-point energy unless they say so. The slab is Mo48Si24, with its lowest 32 atoms held, in a cell of 1.35 nm² by 22.5 Å, with a dipole correction. Its k-mesh is 2×2 shifted for structures and 3×3 shifted for energies, which are extrapolated from a Gaussian smearing of 0.2 eV. Each energy had a search for lower electronic states. rev-vdW-DF2's also tested for a magnet, and the other methods have spin only where it found one. Free molecules and solids were relaxed in rev-vdW-DF2 too, in cells and meshes of their own, and each method has one cutoff for them and the slab. Atoms count as bonded within 1.22 times the sum of their covalent radii plus 0.1 Å, and hollows of different stacking aren't told apart. Wavenumbers are with the slab held still, so by the reduced mass the stretch of a bond to one of its atoms is too low, by up to about half where that atom is much the lighter.", "search": "The learned potential PET-MAD relaxed 32 starts, which were made by docking it at random sites. It then tried 16 changes to the lowest. Another learned potential relaxed 48 more starts. DFT relaxed 5 of the proposed structures.", "known_errors": ["Against 9 binding energies of H, O and small molecules on Ru, Rh and Ir, derived from measurements, the mean absolute error was 0.33 eV (29% of the mean size) in rev-vdW-DF2, 0.49 (43%) in r²SCAN+rVV10, 0.33 (29%) in optB88-vdW and 0.29 (25%) in RPBE. In rev-vdW-DF2, all of them were too strong. RPBE's error is mostly that of NH₃ and two alkanes, which it binds too weakly or not at all. In rev-vdW-DF2, 7 differences between them of over 0.2 eV (0.61 on average) were 25% off, and 100% had the right sign. So rev-vdW-DF2 missed our pass mark (0.2 eV and 25%, with differences under 50% off and 85% right in sign). Trends between faces are barely tested. No measured case had a halogen, a precursor or a large ligand, or was on Mo or a compound.", "A random 75 early fragments were searched again, about three times as hard and from another seed. In rev-vdW-DF2 that found a state over 0.1 eV lower (3% of a mean formation energy) in 6 of them, by at most 0.8 eV. The larger ones among them had had about 50 to 65 starts on PET-MAD, where later ones have 112."], "first_starts_that_became_something_else_on_PET-MAD": {"Br* + H*": 15}, "adsorption_energy_eV": {"reaction": "HBr(g) → HBr*", "rev-vdW-DF2": -0.37, "r²SCAN+rVV10": -0.39, "optB88-vdW": -0.38, "RPBE": 0.09, "range": "0.48 eV, 156% of their mean size (0.02 eV without RPBE)", "signs": "differ, but only by RPBE's"}, "desorption": {"about": "Whole, by detailed balance with an ideal gas, assuming that every collision sticks with no barrier, on 15 sites a nm². It may react sooner. The adsorbate's atoms vibrate harmonically on a rigid slab, with imaginary modes and those under 50 cm⁻¹ raised to that, which understates the entropy of what is loosely bound.", "°C": [200, 300, 400], "rev-vdW-DF2_zero_point_change_on_adsorbing_eV": 0.03, "free_energy_of_adsorption_at_10_Pa_eV": {"rev-vdW-DF2": [0.68, 0.89, 1.1], "r²SCAN+rVV10": [0.65, 0.86, 1.07], "optB88-vdW": [0.67, 0.88, 1.08]}, "log10_rate_constant_per_s": {"rev-vdW-DF2": [11.2, 11.7, 12.1], "r²SCAN+rVV10": [10.9, 11.5, 11.9], "optB88-vdW": [11.1, 11.6, 12.0], "range": [0.3, 0.2, 0.2]}, "unbound_at_this_structure_or_too_weakly_bound_for_a_rate_in": ["RPBE"]}, "in_rev-vdW-DF2": {"bonded": "Br to 1 Mo", "bonds_to_the_slab_Å": {"Br1–Mo(s)": [2.84]}, "own_bonds_Å": {"Br1–H2": 1.46}, "bader_charge_e": 0.0, "bader_charges_e": {"Br1": -0.11, "H2": 0.12}, "work_function_eV": {"clean": 4.7, "with_it": 4.4}, "d_band_centre_of_the_bonded_atoms_when_clean_eV": -0.28, "largest_move_of_a_slab_atom_Å": 0.11, "wavenumbers_cm-1": "40 57 83 202 412 2293", "structure_Å": "Br1 0.00 0.00 2.32; H2 1.03 -0.91 2.79; Mo(s) -0.11 -0.44 -0.49"}, "doubts": ["Some of these results are doubtful; see the notes after them."], "notes_on_the_results": {"doubts": ["In DFT 1 of its 5 starts didn't stay whole, and the lowest of those became Br* + H*, so this minimum may be a high and short-lived one, whose energy is no guide to how strongly the face binds it."]}, "run_times": ["a search for a fragment's poses with the learned potential PET-MAD (74 atoms): 219 s on 16 vCPUs (AMD EPYC).", "relaxations with a learned potential, and not DFT (74 atoms): 7 s on one shared H100.", "rev-vdW-DF2 relaxation of a slab, 6 runs (72 to 74 atoms): 31 to 234 s each on 16 vCPUs (AMD EPYC).", "rev-vdW-DF2 single point on a slab, with a search for lower electronic states, 3 runs (72 to 74 atoms): 19 to 356 s each on 16 vCPUs (AMD EPYC).", "r²SCAN+rVV10 single point on a slab, with a search for lower electronic states, 2 runs (72 to 74 atoms): 95 to 158 s each on 16 vCPUs (AMD EPYC).", "optB88-vdW single point on a slab, with a search for lower electronic states, 2 runs (72 to 74 atoms): 30 to 63 s each on 16 vCPUs (AMD EPYC).", "RPBE single point on a slab, with a search for lower electronic states, 2 runs (72 to 74 atoms): 39 to 56 s each on 16 vCPUs (AMD EPYC).", "rev-vdW-DF2 force constants of an adsorbate by finite differences in the DFT code (74 atoms): 233 s on 16 vCPUs (AMD EPYC)."]}